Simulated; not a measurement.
{"formula": "WB2", "space_group": "P6_3/mmc", "property": "the elastic constants, and the bulk, shear and Young's moduli", "method": {"name": "small strains, starting from the crystal as relaxed in BLYP", "program": "our DFT code", "run_in": "BLYP", "as_run": ["Our DFT code strained the relaxed crystal, in BLYP."], "in_general": "The cell is strained slightly along each independent direction, its atoms are relaxed, and the elastic constants are read from the stresses, in the ground state's own method and magnetic order. The moduli are Hill's means for a dense polycrystal at 0 K. They say how a perfect crystal gives at first, and nothing of when it yields or breaks. Our DFT code, VASP or ABINIT gives the forces and stresses, and our own scripts fit the constants to them. Outside our DFT code they also relax the atoms, and they correct VASP's stress for its cutoff.", "caveats": ["This compound was long called W₂B₅, but is now known to be W₂B₄."]}, "notes": ["Our DFT code strained the relaxed crystal, in BLYP."], "structure": {"cell": {"a": 3.038, "c": 14.277}, "sites": [["W", "4f", "1/3", "2/3", 0.6336], ["B", "2b", 0, 0, 0.25], ["B", "2c", "1/3", "2/3", 0.25], ["B", "4f", "1/3", "2/3", 0.0221]], "relaxed_in": "BLYP", "starting_structure": "a calculated one from the Materials Project"}, "values": {"bulk_modulus_in_GPa": 294, "shear_modulus_in_GPa": 191, "Young's_modulus_in_GPa": 472}, "notes_on_the_results": {"notes": ["Elastic constants in GPa (atoms relaxed under strains of about 2%, x along a and y in the plane of a and b): C₁₁ = 540, C₁₂ = 134, C₁₃ = 184, C₃₃ = 569, C₄₄ = 186.", "A polycrystal, by Hill's mean: bulk modulus 294 GPa, shear modulus 191 GPa, Young's modulus 472 GPa, Poisson's ratio 0.23."]}, "run_times": {"this_calculation": ["Our DFT code, BLYP relaxation in a fixed cell for the elastic constants, 4 runs (12 atoms, 2,420 k-points, 4 steps): 11 to 58 s each on 16 vCPUs, summing to 1.9 min."]}}